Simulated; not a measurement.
{"formula": "AgRuO3", "space_group": "Pmmm", "property": "relaxed structure and formation energy", "method": {"name": "r²SCAN", "program": "dft", "known_error": "On oxides and halides in our tests, it missed measured formation enthalpies by 0.07 eV per atom and volumes by 1% on average. Its competing phases and elements may have used any of our builds. Put on one zero, their energies agreed within 0.13 meV per atom in nine of ten, but about one magnetic run in fifty ended in another state."}, "notes": ["A learned potential took the relaxation's first steps, and DFT finished it. No distortion of lower symmetry was looked for, except any that an order of spins or orbitals brings, so the crystal may be unstable against one.", "The hull is built from a list of measured and predicted phases of these elements, in the same method. Most of those were relaxed by a learned potential and then loosely by DFT, which in a few left the potential's cell as it was.", "In our tests the cohesive energies of 22 transition metals missed by 0.4 eV per atom on average, and a compound carries its elements' errors in proportion.", "The states at the Fermi level are averaged over about 0.1 eV.", "A label such as O1 counts that element's sites, in the structure's order.", "The formation energy is relative to fcc Ag, hcp Ru and O₂ molecules.", "Without a U, r²SCAN can turn an insulating oxide or halide with moments into a metal.", "The calculation leaves out spin–orbit coupling, which is strong on Ru, and can change or remove the moments, and with them the order and any gap.", "r²SCAN can give a metal moments that are too large, or that the real one lacks, and can choose the wrong order."], "structure": {"cell": {"a": 3.056, "b": 3.669, "c": 5.344}, "sites": [["Ag", "1a", 0, 0, 0], ["Ru", "1h", 0.5, 0.5, 0.5], ["O", "1d", 0.5, 0, 0.5], ["O", "2r", 0, 0.5, 0.2542]], "relaxed_in": "r²SCAN", "before_relaxation": {"source": "a calculated one from the Alexandria database", "space_group": "Pmmm", "cell": {"a": 3.126, "b": 3.674, "c": 5.452}, "sites": [["Ag", "1a", 0, 0, 0], ["Ru", "1h", 0.5, 0.5, 0.5], ["O", "1d", 0.5, 0, 0.5], ["O", "2r", 0, 0.5, 0.2551]]}}, "values": {"formation_energy_eV_per_atom": -0.788, "energy_above_hull_meV_per_atom": 14, "cohesive_energy_eV_per_atom": 4.33, "band_gap_eV": 0.0, "states_at_fermi_level_per_eV_per_atom": 0.46, "unenhanced_sommerfeld_coefficient_mJ_per_K2_per_mol_of_atoms": 1.09, "density_g_per_cm3": 7.12, "volume_Å3_per_atom": 11.98, "magnetic_order": "antiferromagnetic", "kind_of_order_is_decided_in_this_method": true, "net_moment_μB_per_formula_unit": 0.0, "dimensions_of_bonding": 3, "is_polar": false, "nearest_neighbours_Å": {"Ru–O": 1.83, "Ag–O": 2.28}, "neighbours": {"Ag": "4 O at 2.28 Å and 2 Ag at 3.06 Å [AgO₄ square, angles 73 to 107°]", "Ru": "6 O (2 at 1.83 and 4 at 2.02 Å) [RuO₆ octahedron, angles 81 to 99°]", "O1": "2 Ru at 1.83 Å (180° apart)", "O2": "2 Ru at 2.02 Å (99° apart) and 2 Ag at 2.28 Å"}, "shortest_distances_of_other_pairs_Å": {"Ru–Ru": 3.06, "Ag–Ru": 3.58}, "lowest_mixture_of_other_formulas": [{"formula": "Ag2Ru2O7", "space_group": "Fd-3m", "share_of_atoms": 0.55, "formation_energy_eV_per_atom": -0.737, "structure_is_by_analogy": true}, {"formula": "RuO2", "space_group": "P4_2/mnm", "share_of_atoms": 0.3, "formation_energy_eV_per_atom": -1.193, "structure_is_from": "the Materials Project"}, {"formula": "Ag2O", "space_group": "Pn-3m", "share_of_atoms": 0.15, "formation_energy_eV_per_atom": -0.148, "structure_is_from": "the Materials Project"}], "energy_above_that_mixture_meV_per_atom": -2}, "notes_on_the_results": {"notes": ["Through its 4 O, Ag shares edges with 2 Ag, and corners with 8 Ru. Through its 6 O, Ru shares edges with 2 Ru, and corners with 8 Ag and 2 Ru (Ru–O–Ru 180°).", "The crystal lies 14 meV per atom above another structure of this formula, one from our own calculations in space group R-3c. That structure has a formation energy of −0.802 eV per atom and 12.7 Å³ per atom, and is listed with 20 atoms in its primitive cell. On its own mesh of k-points, that structure's gap is 0.6 eV in r²SCAN (a full calculation may find another magnetic order, and a gap that differs by about 1 eV).", "The relaxed crystal is itself among the listed phases, one from Alexandria."]}, "run_times": {"relaxation_and_ground_state": ["The learned potential PET-MAD, first guess at the structure, which DFT may not use (5 atoms): 22 s on 4 vCPUs (Intel Xeon).", "r²SCAN single point, 15 runs: from 4 s (5 atoms, 420 k-points, light settings) to 24 s (10 atoms, 240 k-points, spin-polarised, light settings) on 4 vCPUs (AMD EPYC), summing to 3.0 min.", "r²SCAN single point, 2 runs (10 atoms, 768 k-points, spin-polarised): 12 to 27 s each on 16 vCPUs.", "r²SCAN relaxation, 2 runs (5 atoms, 630 k-points): 9 s (6 steps) and 17 s (5 steps) on 4 vCPUs (AMD EPYC).", "r²SCAN relaxation, 5 runs: from 9 s (5 atoms, 1,430 k-points, 4 steps) to 23 s (10 atoms, 768 k-points, spin-polarised, 5 steps) on 16 vCPUs, summing to 83 s.", "r²SCAN single point with band energies (10 atoms, 768 k-points, bands at 301 k-points, spin-polarised): 24 s on 16 vCPUs (AMD EPYC).", "Together these used 54 vCPU-minutes."]}}